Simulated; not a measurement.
{"formula": "TiCoSi", "space_group": "P2_1/m", "property": "plasma frequency and Fermi velocity", "method": {"name": "r²SCAN", "program": "The DFT code and BoltzTraP2 26.3.1", "known_error": "In our tests on 28 metals, its plasma frequencies missed the measured ones by 13% in the median and were mostly too high, most of all in the magnets Fe and FeSn, at 1.7 and 2.6 times the measured."}, "notes": ["BoltzTraP2 interpolated the bands from 637 irreducible k-points. The sums over the Fermi surface are at 300 K, without spin–orbit coupling. The plasma frequency is Drude's, unscreened. All electrons are taken to have one mean free path λ, which isn't calculated. Correlations that make electrons heavier are left out.", "These are the figures of the magnetic order that is given, and can change much with that order.", "The remaining notes are on the crystal's structure and ground state.", "r²SCAN puts the magnetic metals Cr, Fe and Co too low in energy beside many of their compounds, so one that has been made can seem unstable, most of all where that element is among its competing phases.", "r²SCAN can give a metal moments that are too large, or that the real one lacks, and can choose the wrong order."], "caution": "The crystal's structure or ground state is in some doubt; see the notes after the results.", "values": {"plasma_frequency_eV": 1.7, "rms_fermi_velocity_1e5_m_per_s": 1.96, "resistivity_times_mean_free_path_1e-16_ohm_m2": 36.3, "lowest_plasma_frequency_eV": 1.02, "highest_plasma_frequency_eV": 2.53, "resistivity_times_mean_free_path_along_best_axis_1e-16_ohm_m2": 17.7, "resistivity_times_mean_free_path_along_worst_axis_1e-16_ohm_m2": 87.7, "spin_polarisation_of_current_percent": 9}, "structure": {"cell": {"a": 6.031, "b": 3.723, "c": 10.317, "beta": 90.84}, "sites": [["Ti", "2e", -0.0028, 0.25, 0.3034], ["Ti", "2e", 0.5035, 0.25, 0.3627], ["Ti", "2e", 0.6732, 0.25, 0.0718], ["Co", "2e", 0.019, 0.25, 0.9107], ["Co", "2e", 0.1518, 0.25, 0.5408], ["Co", "2e", 0.6521, 0.25, 0.7898], ["Si", "2e", 0.228, 0.25, 0.0977], ["Si", "2e", 0.2797, 0.25, 0.7533], ["Si", "2e", 0.7748, 0.25, 0.5734]], "relaxed_in": "r²SCAN", "starting_structure": "a calculated one from the Alexandria database"}, "ground_state": {"method": "r²SCAN", "program": "dft", "energy_above_hull_meV_per_atom": 18, "magnetic_order": "ferrimagnetic", "kind_of_order_is_decided_in_this_method": false}, "notes_on_the_results": {"notes": ["The plasma frequency is 2.53 eV along b, 1.12 at 12° from the normal to the bc plane and 1.02 at 12° from c, with a root mean square of 1.70.", "The resistivity times λ is 17.7 × 10⁻¹⁶ Ω m² along b, 67.5 at 14° from the normal to the bc plane and 87.7 at 14° from c, with a harmonic mean of 36.3.", "The mean plasma frequency is 1.25 eV for the majority spin and 1.15 eV for the minority spin, which add in squares. In these sums the two spins have 0.18 and 0.19 states per eV and atom, with root-mean-square velocities of 2.09 and 1.83 × 10⁵ m/s. With one relaxation time, the current's spin polarisation is 9%, in favour of the majority spin.", "The remaining notes are on the crystal's structure and ground state.", "The crystal lies 18 meV per atom above another structure of this formula, one from the Materials Project in space group Pnma.", "The magnetic order is undecided, since the lowest states are too close to rank with confidence."]}, "run_times": {"this_property": ["r²SCAN single point with band energies, 6 runs (18 atoms, 384 k-points, spin-polarised): from 76 s (bands at 318 k-points) to 3.7 min (bands at 320 k-points) on 16 vCPUs (Intel Xeon), summing to 12 min.", "BoltzTraP2, band interpolation and Boltzmann transport, 3 runs (18 atoms, 17 bands): from 4 s (95 irreducible k-points) to 8 s (637 irreducible k-points) on 4 vCPUs (AMD EPYC), summing to 16 s.", "Together these used 3.3 vCPU-hours."]}}